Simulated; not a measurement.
{"material": "amorphous SiO₂/largely crystalline HfO₂ with an oxide layer of 75% Ge and 25% Ca", "family": "dipole layers between amorphous silica and largely crystalline hafnia", "design": {"dopant": "Ge", "codopant": "Ca", "share": 25}, "added_cations_1e14_per_cm2": {"Ca": 1.81, "Ge": 5.44}, "method": "Learned potentials made this structure. NEP89 quenched the two films, and PET-MAD relaxed them, and then, with every mass set to 25 u, melted the middle of the stack at 5000 K, held it at 3200 K for 4.5 ps, cooled it to 1400 K in 9 ps and then to 100 K, and relaxed it. r²SCAN at 500 eV (PAW, Γ point, dipole correction) then relaxed it for up to 12 steps, towards 0.12 eV/Å. Atoms tagged 0 stayed where the potentials put them, and those tagged 2 moved as one body. The undoped stacks' and crystalline oxides' values were calculated beforehand in the DFT code, with the same PAW files. A threshold shift is the vacuum step of a blank, which is the same stack with a layer of HfO₂, less this stack's.", "check_against_measurements": "This method missed its check: for six elements, differences between mean shifts were 0.32 V off, where 0.25 was allowed and predicting no change gives 0.44. That supports a large change's direction, and not its size. The other quantities are unchecked. No measured shift was compared for Ca. No measured shift was compared for Ge.", "limits": "There is no silicon channel, gate metal or fixed charge, and the layer was put at the interface by hand. The potentials have no explicit long-range electrostatics. PET-MAD's energies favour large dipoles more than r²SCAN's do, so it probably exaggerates differences between layers. The slab's free faces can set its gap. The melt's height is fixed by an assumed volume for each oxide, which the added thickness mostly repeats.", "note": "This is one small glass. Its step scatters from glass to glass by 0.6 to 1.2 V, depending on the layer, so only the mean of many is a prediction. A state's shares are as the DFT code divides it among the atoms, and another division would give other shares.", "zero_of_the_shifts": "The blank only adds HfO₂ to HfO₂, which should shift nothing, yet its vacuum step lies 0.26 ± 0.05 V from that of the stack with no layer, for an unknown cause. So the zero of these shifts is unsure by about that much, and those from the blank were mostly more negative than the measured ones. This layer's mean shift is negative from the blank and positive from the stack with no layer, so the calculation doesn't show which way it moves a threshold.", "threshold_shift_of_all_cells_V": {"mean": -0.26, "standard_error": 0.087, "cells": 128, "mean_from_the_stack_with_no_layer": 0.005}, "r2SCAN": {"vacuum_step_hafnia_less_silica_eV": -1.756, "slab_gap_eV": 3.589, "highest_filled_state_shares": {"Si": 0.04, "O": 0.94, "Hf": 0.0, "Ge": 0.0, "Ca": 0.02}, "lowest_empty_state_shares": {"Si": 0.02, "O": 0.54, "Hf": 0.29, "Ge": 0.15, "Ca": 0.01}, "threshold_shift_V": -0.265, "largest_force_left_eV_per_angstrom": 0.108, "dopants": {"Ca": {"effective_coordination_number": 4.39, "oxygen_bond_angstrom": 2.281, "share_of_its_oxygens_on_Si": 0.44, "share_of_its_oxygens_on_Hf": 0.67}, "Ge": {"effective_coordination_number": 4.1, "oxygen_bond_angstrom": 1.765, "share_of_its_oxygens_on_Si": 0.38, "share_of_its_oxygens_on_Hf": 0.62}}, "Si_O_Si_bridges": 41, "oxygens_on_one_Si": 14, "O_O_bonds": 0}, "structure_from_the_learned_potentials": {"cell_angstrom": [10.5, 10.5, 29.0], "elements": "Si O O Si O O Si O O O O O O O O O O O Si Si O Si O O O O Si Si O O Si O O Si Si O Si O Si Si O O O O Si Si O O O O O O O Si Si O O O Si Si Si O O Si O O O Si O O O Si O Hf Hf O Hf O O O Hf O O Hf O O O O O O Hf Hf Hf O O O O Hf O Hf Hf O O Hf Hf O O Hf O Hf Hf O Hf O Hf O Hf O O O O O Hf O O Hf O O O Hf O O O O O O O O O O O Hf O Hf O Ge Ca O Ge O O O O O O Ge O Ge Ca Ge Ge O O O O O", "tags": "1101100101110010011011110110010001000101000001111001001000110110100010101112221221122122211212112222111212211222211211112211221211212112212211121111111111111111111111", "positions_angstrom": [[5.534, 0.213, 11.59], [3.841, 6.706, 9.817], [6.627, 9.704, 5.491], [9.767, 0.137, 10.737], [8.557, 6.323, 11.842], [6.718, 4.893, 7.685], [4.509, 2.993, 8.398], [5.878, 2.973, 9.318], [7.6, 8.615, 7.783], [1.856, 0.502, 12.353], [1.244, 4.745, 14.499], [8.421, 10.16, 9.945], [5.556, 5.339, 5.347], [1.045, 4.351, 6.008], [6.009, 10.142, 10.077], [8.348, 3.036, 8.348], [1.243, 9.675, 5.622], [7.664, 4.994, 10.004], [3.068, 8.021, 10.369], [0.204, 8.68, 6.398], [0.616, 2.118, 14.498], [6.88, 1.731, 13.872], [2.748, 2.896, 13.069], [1.618, 7.6, 9.84], [4.457, 6.346, 7.467], [7.468, 3.178, 13.708], [1.87, 3.235, 14.366], [7.862, 9.688, 6.568], [9.864, 2.401, 6.311], [10.393, 3.7, 10.839], [4.021, 10.445, 8.507], [7.293, 3.114, 5.9], [2.915, 6.08, 5.374], [0.676, 2.7, 9.91], [3.371, 5.82, 8.53], [4.822, 3.277, 6.818], [7.117, 3.914, 8.928], [0.049, 9.225, 10.706], [1.555, 5.878, 6.264], [8.249, 6.502, 10.264], [3.652, 4.265, 8.947], [3.831, 10.454, 5.387], [1.917, 5.953, 7.845], [3.85, 1.557, 8.597], [6.113, 4.17, 6.346], [2.773, 1.748, 11.855], [7.151, 7.72, 10.138], [10.076, 9.852, 14.557], [6.666, 1.062, 12.38], [1.891, 1.73, 6.24], [5.171, 9.845, 7.526], [2.166, 2.417, 10.547], [8.015, 0.734, 7.056], [0.844, 2.901, 6.744], [8.467, 9.703, 14.64], [9.223, 9.119, 5.89], [2.683, 10.059, 7.672], [0.941, 3.118, 8.358], [0.198, 8.199, 9.458], [7.255, 9.18, 9.408], [2.395, 0.167, 6.185], [3.054, 7.963, 12.01], [8.059, 9.083, 16.107], [8.362, 2.306, 6.877], [4.258, 1.22, 11.495], [4.749, 7.971, 5.468], [0.517, 7.113, 6.006], [4.431, 6.442, 5.853], [9.564, 7.014, 9.459], [0.293, 8.938, 8.005], [10.437, 1.24, 9.799], [5.069, 9.499, 5.927], [2.642, 2.988, 15.792], [5.946, 1.899, 19.347], [0.572, 9.022, 19.386], [3.743, 9.035, 21.833], [4.86, 7.287, 22.122], [6.225, 0.284, 23.594], [2.255, 10.38, 19.698], [3.741, 5.54, 21.834], [4.858, 0.286, 22.119], [10.48, 1.901, 17.734], [9.718, 0.663, 12.299], [7.524, 9.029, 23.223], [3.743, 2.038, 21.832], [1.348, 7.471, 15.649], [8.993, 5.533, 21.834], [6.269, 2.03, 21.636], [8.668, 0.28, 23.645], [0.114, 3.778, 19.836], [7.44, 6.828, 13.378], [2.275, 9.034, 23.227], [1.246, 5.764, 19.51], [3.419, 3.788, 23.646], [2.183, 7.67, 19.289], [2.466, 2.264, 18.216], [8.668, 3.778, 23.643], [4.858, 3.789, 22.12], [8.672, 7.282, 23.651], [7.52, 2.029, 23.22], [1.618, 1.296, 16.556], [7.947, 5.083, 19.145], [3.36, 5.62, 16.185], [2.272, 2.036, 23.222], [5.076, 6.87, 16.526], [0.976, 3.786, 23.596], [8.994, 9.029, 21.833], [3.822, 8.994, 19.421], [8.441, 3.82, 16.559], [10.112, 7.281, 22.125], [10.108, 3.781, 22.12], [1.023, 9.025, 21.642], [7.523, 5.53, 23.223], [1.243, 9.845, 17.375], [6.116, 5.67, 19.51], [3.424, 7.288, 23.653], [2.561, 9.012, 16.006], [10.326, 7.193, 20.013], [6.645, 7.387, 17.901], [4.94, 0.23, 19.945], [6.271, 9.028, 21.638], [6.231, 7.282, 23.596], [3.472, 4.024, 17.627], [5.01, 2.658, 17.557], [6.226, 3.784, 23.594], [2.272, 5.537, 23.226], [3.609, 0.389, 16.626], [1.019, 2.03, 21.638], [5.359, 3.773, 19.959], [1.156, 1.701, 19.601], [6.27, 5.532, 21.638], [5.152, 5.306, 17.768], [1.02, 5.53, 21.64], [1.046, 5.14, 17.455], [9.113, 6.485, 16.874], [3.418, 0.288, 23.644], [8.992, 2.029, 21.83], [4.911, 7.339, 20.013], [0.981, 7.281, 23.601], [0.977, 0.286, 23.595], [10.222, 0.332, 19.978], [9.059, 3.636, 18.459], [5.552, 6.728, 12.851], [10.108, 0.28, 22.12], [1.918, 0.013, 14.856], [8.244, 5.346, 15.814], [8.598, 0.479, 17.575], [7.853, 8.705, 13.551], [4.435, 8.035, 13.063], [6.689, 6.217, 15.391], [5.499, 1.618, 14.82], [3.642, 9.455, 9.82], [5.212, 9.511, 12.618], [7.878, 0.705, 14.725], [4.136, 8.056, 14.834], [5.149, 1.214, 16.48], [7.903, 2.173, 19.042], [1.593, 5.798, 15.9], [9.168, 4.012, 12.546], [8.26, 7.899, 17.432], [0.564, 0.462, 13.554], [8.887, 5.612, 14.241], [2.915, 4.772, 19.335], [6.341, 0.573, 17.584], [4.018, 8.379, 17.449], [9.181, 8.949, 18.439]]}, "structure_after_r2SCAN": {"cell_angstrom": [10.5, 10.5, 29.0], "elements": "Si O O Si O O Si O O O O O O O O O O O Si Si O Si O O O O Si Si O O Si O O Si Si O Si O Si Si O O O O Si Si O O O O O O O Si Si O O O Si Si Si O O Si O O O Si O O O Si O Hf Hf O Hf O O O Hf O O Hf O O O O O O Hf Hf Hf O O O O Hf O Hf Hf O O Hf Hf O O Hf O Hf Hf O Hf O Hf O Hf O O O O O Hf O O Hf O O O Hf O O O O O O O O O O O Hf O Hf O Ge Ca O Ge O O O O O O Ge O Ge Ca Ge Ge O O O O O", "tags": "1101100101110010011011110110010001000101000001111001001000110110100010101112221221122122211212112222111212211222211211112211221211212112212211121111111111111111111111", "positions_angstrom": [[5.661, 0.192, 11.546], [3.88, 6.697, 9.81], [6.627, 9.704, 5.491], [9.827, 0.077, 10.689], [8.77, 6.262, 11.751], [6.718, 4.893, 7.685], [4.509, 2.993, 8.398], [5.877, 2.976, 9.316], [7.6, 8.615, 7.783], [1.971, 0.44, 12.215], [1.421, 4.679, 14.351], [8.463, 10.218, 9.874], [5.556, 5.339, 5.347], [1.045, 4.351, 6.008], [6.074, 10.063, 10.06], [8.348, 3.036, 8.348], [1.243, 9.675, 5.622], [7.674, 4.988, 9.996], [3.126, 8.018, 10.356], [0.204, 8.68, 6.398], [0.798, 2.048, 14.384], [7.027, 1.709, 13.769], [2.914, 2.824, 12.959], [1.669, 7.612, 9.848], [4.457, 6.346, 7.467], [7.629, 3.153, 13.651], [2.036, 3.174, 14.242], [7.862, 9.688, 6.568], [9.864, 2.401, 6.311], [10.468, 3.587, 10.821], [4.021, 10.445, 8.507], [7.293, 3.114, 5.9], [2.915, 6.08, 5.374], [0.762, 2.616, 9.882], [3.371, 5.82, 8.53], [4.822, 3.277, 6.818], [7.117, 3.914, 8.928], [-0.029, 9.096, 10.699], [1.555, 5.878, 6.264], [8.36, 6.454, 10.202], [3.652, 4.265, 8.947], [3.831, 10.454, 5.387], [1.917, 5.953, 7.845], [3.85, 1.557, 8.597], [6.113, 4.17, 6.346], [2.901, 1.689, 11.754], [7.313, 7.715, 10.151], [10.21, 9.885, 14.552], [6.817, 1.06, 12.273], [1.891, 1.73, 6.24], [5.171, 9.845, 7.526], [2.269, 2.386, 10.478], [8.015, 0.734, 7.056], [0.844, 2.901, 6.744], [8.607, 9.667, 14.5], [9.223, 9.119, 5.89], [2.683, 10.059, 7.672], [0.941, 3.118, 8.358], [0.234, 8.134, 9.421], [7.333, 9.164, 9.396], [2.395, 0.167, 6.185], [3.189, 7.95, 11.994], [8.156, 8.944, 15.908], [8.362, 2.306, 6.877], [4.39, 1.186, 11.411], [4.749, 7.971, 5.468], [0.517, 7.113, 6.006], [4.431, 6.442, 5.853], [9.656, 6.903, 9.333], [0.293, 8.938, 8.005], [10.593, 1.126, 9.76], [5.069, 9.499, 5.927], [2.822, 2.917, 15.65], [6.179, 1.769, 19.157], [0.79, 8.904, 19.177], [3.982, 8.898, 21.634], [5.1, 7.149, 21.922], [6.465, 0.146, 23.395], [2.482, 10.258, 19.524], [3.981, 5.403, 21.634], [5.097, 0.148, 21.92], [10.686, 1.795, 17.551], [9.83, 0.599, 12.254], [7.763, 8.892, 23.023], [3.982, 1.9, 21.632], [1.528, 7.389, 15.514], [9.233, 5.395, 21.634], [6.509, 1.892, 21.436], [8.907, 0.142, 23.445], [0.323, 3.646, 19.661], [7.668, 6.833, 13.264], [2.514, 8.896, 23.027], [1.461, 5.65, 19.321], [3.658, 3.65, 23.446], [2.398, 7.546, 19.094], [2.676, 2.146, 18.036], [8.907, 3.641, 23.444], [5.097, 3.651, 21.92], [8.912, 7.144, 23.451], [7.76, 1.892, 23.021], [1.81, 1.198, 16.378], [8.16, 4.937, 18.961], [3.537, 5.541, 16.042], [2.512, 1.899, 23.022], [5.268, 6.772, 16.376], [1.216, 3.649, 23.396], [9.234, 8.892, 21.633], [4.045, 8.868, 19.252], [8.652, 3.721, 16.377], [10.351, 7.144, 21.926], [10.347, 3.644, 21.921], [1.263, 8.887, 21.443], [7.762, 5.393, 23.023], [1.458, 9.749, 17.222], [6.332, 5.529, 19.311], [3.664, 7.151, 23.453], [2.763, 8.918, 15.843], [10.534, 7.074, 19.809], [6.843, 7.268, 17.753], [5.169, 0.1, 19.756], [6.51, 8.89, 21.439], [6.47, 7.144, 23.396], [3.677, 3.916, 17.458], [5.211, 2.54, 17.399], [6.466, 3.647, 23.394], [2.512, 5.399, 23.026], [3.8, 0.291, 16.418], [1.259, 1.892, 21.438], [5.574, 3.635, 19.768], [1.378, 1.568, 19.414], [6.51, 5.394, 21.438], [5.372, 5.169, 17.568], [1.26, 5.393, 21.44], [1.226, 5.026, 17.293], [9.295, 6.377, 16.735], [3.658, 0.15, 23.445], [9.232, 1.891, 21.63], [5.126, 7.196, 19.823], [1.22, 7.143, 23.401], [1.216, 0.148, 23.396], [10.447, 0.201, 19.785], [9.287, 3.506, 18.271], [5.789, 6.732, 12.688], [10.348, 0.143, 21.921], [2.093, -0.098, 14.686], [8.423, 5.256, 15.66], [8.805, 0.379, 17.337], [8.084, 8.721, 13.324], [4.635, 7.989, 12.95], [6.879, 6.144, 15.224], [5.63, 1.602, 14.67], [3.674, 9.46, 9.816], [5.348, 9.529, 12.624], [7.978, 0.649, 14.634], [4.342, 7.945, 14.711], [5.336, 1.112, 16.313], [8.126, 2.042, 18.829], [1.773, 5.718, 15.752], [9.328, 3.993, 12.521], [8.442, 7.799, 17.255], [0.713, 0.4, 13.454], [9.11, 5.617, 14.126], [3.134, 4.666, 19.159], [6.536, 0.448, 17.394], [4.224, 8.29, 17.284], [9.396, 8.86, 18.217]]}, "run_times": ["melt and quench of 2 cells with the learned potential PET-MAD, 64 runs (166 atoms): 2,285 to 4,811 s each on 4 vCPUs (AMD EPYC, Intel Xeon).", "r²SCAN relaxation, 128 runs (166 atoms): 95 to 694 s each on 16 vCPUs (AMD EPYC, Intel Xeon).", "HSE06 single point, 4 runs (166 atoms): 393 to 558 s each on 16 vCPUs (AMD EPYC)."]}